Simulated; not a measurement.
{"formula": "Ba3In8Bi3", "space_group": "Immm", "property": "Bader charges", "method": {"name": "r²SCAN+rVV10, with Bader's analysis of the density", "program": "our DFT code", "known_error": "In our tests on over 100 crystals, our DFT code's and VASP's mean charges of an element differed by 0.01 e in the median, and by about 0.3 e at most, in perchlorates, where our DFT code's match a calculation with all the electrons."}, "notes": ["Sites are numbered by element in the order of the structure's list, and are given only where an element's atoms differ by 0.05 e or more.", "A Bader charge is not an oxidation state: in a salt it's usually smaller, and in an alloy it also counts how the atoms share the space.", "Our own script averages the atoms' charges, and gives any maximum of the density on a bond between two like atoms of a non-metal or metalloid to those atoms.", "Electrons between the atoms, as in an electride, count as an atom's unless the density has a maximum there.", "The values leave out spin–orbit coupling."], "values": {"mean_charges_e": {"Ba": 1.22, "In": -0.28, "Bi": -0.48}, "charges_of_unlike_sites_e": {"In1": -0.25, "In2": -0.31, "Bi1": -0.52, "Bi2": -0.46}, "mean_basin_volumes_Å3": {"Ba": 29.3, "In": 30.0, "Bi": 36.2}}, "structure": {"cell": {"a": 4.995, "b": 11.502, "c": 15.186}, "sites": [["Ba", "2a", 0, 0, 0], ["Ba", "4i", 0, 0, 0.327], ["In", "8l", 0, 0.2645, 0.1495], ["In", "8l", 0, 0.3753, 0.3273], ["Bi", "2d", 0.5, 0, 0.5], ["Bi", "4h", 0, 0.2339, 0.5]], "relaxed_in": "r²SCAN+rVV10", "starting_structure": "a calculated one from the Alexandria database"}, "ground_state": {"method": "r²SCAN+rVV10", "program": "our DFT code", "energy_above_hull_meV_per_atom": 70, "magnetic_order": "none"}, "run_times": {"this_property": ["Our DFT code, r²SCAN+rVV10 single point with Bader charges (14 atoms, 288 k-points): 34 s on 16 vCPUs (Intel Xeon)."]}}